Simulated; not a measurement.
{"formula": "CaAg2F8", "space_group": "I422", "property": "band gap", "method": {"name": "HSE06, without phonons or spin–orbit coupling, but for the values that name the coupling", "program": "dft", "known_error": "In our one test on a compound with trivalent Cu, Ag or Au, the mixed-valent AgO, HSE06's gap was a few tenths of an eV narrower than the measured one, though it often overstates other metals' gaps between d levels."}, "notes": ["If this gap lies between the filled and the empty d levels of Ag, excitations within that shell can absorb light far below it.", "Coordinates of k are in the reciprocal axes of the conventional cell."], "caution": "The crystal's structure or ground state is in some doubt; see the notes after the results.", "structure": {"cell": {"a": 5.5, "c": 10.569}, "sites": [["Ag", "4d", 0, 0.5, 0.25], ["Ca", "2a", 0, 0, 0], ["F", "16k", 0.1873, 0.3293, 0.6243]], "relaxed_in": "r²SCAN", "starting_structure": "a calculated one from the Open Quantum Materials Database"}, "values": {"band_gap_eV": 3.41, "gap_type": "indirect", "valence_top_at": "zone-boundary point k = (0, 0, 1)", "conduction_bottom_at": "zone-boundary point k = (0.5, 0.5, 0)", "least_direct_gap_eV": 3.53, "least_direct_gap_at": "zone-boundary point k = (0.5, 0.5, 0)", "band_gap_with_spin_orbit_eV": 3.4}, "ground_state": {"method": "r²SCAN", "program": "dft", "energy_above_hull_meV_per_atom": 6, "band_gap_eV": 1.8, "magnetic_order": "none"}, "notes_on_the_results": {"notes": ["The gap with spin–orbit coupling is HSE06's, less the 0.01 eV that the coupling takes from the gap in r²SCAN on this structure.", "In hindsight, the test on AgO probably shows no error of HSE06's.", "The remaining notes are on the crystal's structure and ground state.", "The crystal lies 6 meV per atom above another structure of this formula, one built by analogy with a form of HgAu₂F₈, in space group P4/mcc."]}, "run_times": {"this_property": ["HSE06 single point with band energies (11 atoms, 75 k-points, bands at 5 k-points): 29 s on 16 vCPUs (AMD EPYC).", "r²SCAN+SOC single point with band energies (11 atoms, 75 k-points, with a search for the band edges over many further k-points): 27 s on 16 vCPUs (AMD EPYC).", "Together these used 15 vCPU-minutes.", "Of these, the runs added for a study of the band edges with spin–orbit coupling (methods run: r²SCAN+SOC) used 7.2 vCPU-minutes.", "A calculation may also rest on runs that weren't added for it."]}}